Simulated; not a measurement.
{"formula": "MnNb2O6", "space_group": "Pbcn", "property": "the electronic and static permittivities, Born charges and optical vibrations at Γ", "method": {"name": "the dielectric response, starting from the crystal as relaxed in PBE+D3", "program": "our DFT code", "run_in": "PBE+D3", "as_run": ["Our DFT code calculated the response to a field and the vibrations at Γ by perturbation theory in PBE+D3, for the relaxed crystal, in its magnetic order."], "by_quantity": ["birefringence: PBE+D3, of the electrons alone, at long wavelengths; in size", "refractive index: PBE+D3, of the electrons alone, at long wavelengths"], "in_general": "Perturbation theory gives the electronic permittivity and, except in most magnets, the Born charges. Where it can't take the ground state's functional, another stands in. Harmonic vibrations give the ions' part. Against measurements, r²SCAN's electronic permittivity was typically 5% off (HSE06's 2%), at worst 31% high or 66% low, and the top frequency 3%. Across 120 crystals, r²SCAN's static permittivity was typically 4% off below 20, and 21% above. Our DFT code gives the electrons' response and force constants. A repeat uses VASP. Our own scripts take slopes where runs give only forces or Berry phases, impose symmetry and sum rules, find the modes, and apply Gonze and Lee's formulas."}, "notes": ["Our DFT code calculated the response to a field and the vibrations at Γ by perturbation theory in PBE+D3, for the relaxed crystal, in its magnetic order."], "caution": "Some of these results are doubtful; see the notes after them.", "structure": {"cell": {"a": 14.379, "b": 5.779, "c": 5.076}, "sites": [["Mn", "4c", 0, 0.1728, 0.25], ["Nb", "8d", 0.1617, 0.3198, 0.755], ["O", "8d", 0.0809, 0.1177, 0.9081], ["O", "8d", 0.0969, 0.3969, 0.4338], ["O", "8d", 0.2445, 0.3742, 0.0847]], "relaxed_in": "PBE+D3", "starting_structure": "a measured one from the Crystallography Open Database"}, "values": {"electronic_permittivity": 7.17, "static_permittivity": 27.9, "refractive_index": 2.677, "birefringence": 0.162, "lowest_optical_vibration_at_Γ_in_cm⁻¹": 65, "highest_vibration_at_Γ_without_the_longitudinal_shift_in_cm⁻¹": 794, "highest_vibration_at_Γ_with_the_longitudinal_shift_in_cm⁻¹": 800}, "notes_on_the_results": {"notes": ["Electronic permittivity ε∞, with the ions held: 7.55 along a, 6.68 along b and 7.27 along c, with a mean of 7.17. Well below the gap and above the vibrations, the mean gives a refractive index of 2.677, and the birefringence is 0.162.", "Born charges in e, as means over directions: Mn +2.81 (principal values +2.63, +2.65 and +3.16), Nb +6.34 (principal values +5.18, +6.47 and +7.36), O1 −2.21 (principal values −3.96, −1.56 and −1.11), O2 −2.54 (principal values −4.26, −2.24 and −1.11), O3 −2.99 (principal values −5.45, −2.55 and −0.98).", "Static permittivity, with the ions free and the cell held: 23.7 along a, 23.7 along b and 36.3 along c, with a mean of 27.9. Of the 20.7 that the ions add to the mean, 3.66 comes from the vibration at 214 cm⁻¹ (kinetic energy 74% O and 25% Nb), 2.68 from that at 226 cm⁻¹ (51% O, 27% Mn and 22% Nb) and 2.21 from that at 240 cm⁻¹ (49% Nb and 48% O). The lowest vibration that adds 0.1 or more is at 123 cm⁻¹ (69% Nb and 27% Mn), and adds 0.23. The polar vibrations' mean frequency, weighted by what each adds and taken over inverse squares, is 228 cm⁻¹.", "Optical vibrations at Γ, without the longitudinal shift, run from 65 to 794 cm⁻¹, and number 105. The lowest one's kinetic energy is 70% Nb and 29% O, and the highest one's 82% O and 18% Nb. With the field that a long polar wave brings, the highest frequency in any direction is 800 cm⁻¹."], "on_the_method": {"caveats": ["D3's coefficients change steeply with this crystal's size, which may have given it a false cell, energy, modulus or magnetic order."]}}, "run_times": {"this_calculation": ["Our DFT code, PBE+D3 DFPT Γ-point phonons, permittivity and Born charges with their ground state (36 atoms, 40 k-points, 320-point k-mesh for the field's response in a reduced basis, spin-polarised): 89 min on 16 vCPUs (Intel Xeon)."]}}